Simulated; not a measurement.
{"series": "The hops that limit the travel of guests with a vacancy of Si in silicon, at the charge -1", "what_changes": "the guest", "about": "These values are gathered from the members' own records, and the series may have further members that aren't given here. A pair of members is compared in the methods that have both. The methods disagree on it if two put it in opposite orders, each by more than any stated margin, and it's otherwise too close to tell if one is within that margin. Signs are counted likewise. A percentage is null where the mean size is within the margin. Agreement between methods doesn't show that they're right.", "quantities": [{"quantity": "the migration volume, in Å³", "methods_and_checks": ["Plane-wave PAW DFT, from supercells' stresses, with each method on its own lattice. This kind missed its check against measurements. The main methods missed five measured migration volumes, all small, by 93% of their mean size on average. Only one was in a host with a gap, germanium, where r²SCAN has the right sign but over twice the size. No saddle's anisotropy was checked. A migration volume can depend on the supercell's size, mostly in oxides and Ge. In r²SCAN a larger supercell changed 13 of 77 migration volumes by over 10% and 0.5 Å³, with a median of 19% among those. Ten of them were among the 32 in oxides, and two among the five in Ge."], "members": [{"member": "As on a site of Si paired with a vacancy of Si", "note": "The atom that moves most is Si. By the search, a change of spin on the way could lower the barrier.", "r²SCAN": -11.0, "HSE06": -11.0, "PBEsol": -7.9}, {"member": "B on a site of Si paired with a vacancy of Si", "note": "The atom that moves most is B.", "r²SCAN": -10.0, "HSE06": -11.6, "PBEsol": -13.9}, {"member": "Bi on a site of Si paired with a vacancy of Si", "note": "The atom that moves most is Si. By the search, a change of spin on the way could lower the barrier.", "r²SCAN": -10.3, "HSE06": -10.1, "PBEsol": -10.4}, {"member": "C on a site of Si paired with a vacancy of Si", "note": "The atom that moves most is C.", "r²SCAN": -7.0, "HSE06": -8.7, "DD-r²SCAN": -7.6}, {"member": "Ga on a site of Si paired with a vacancy of Si", "note": "The atom that moves most is Si.", "r²SCAN": -14.2, "HSE06": -14.0, "DD-r²SCAN": -14.2}, {"member": "N on a site of Si paired with a vacancy of Si", "note": "The atom that moves most is N.", "r²SCAN": 8.3, "HSE06": 7.2, "PBEsol": 3.8}, {"member": "Sb on a site of Si paired with a vacancy of Si", "note": "The atom that moves most is Si.", "r²SCAN": -1.6, "HSE06": -2.9, "PBEsol": -6.5}, {"member": "Sn on a site of Si paired with a vacancy of Si", "note": "The atom that moves most is Si.", "r²SCAN": -4.2, "HSE06": -4.9, "PBEsol": -4.6}], "agreement": {"margin": 0.7, "all methods": {"on_each_member's_sign": {"agree": 8, "disagree": 0}, "on_each_pair's_order": {"agree": 24, "disagree": 3, "too_close_to_tell": 1}}, "HSE06 against r²SCAN": {"on_each_member's_sign": {"agree": 8, "disagree": 0}, "on_each_pair's_order": {"agree": 25, "disagree": 0, "too_close_to_tell": 3}, "mean_difference": -0.75, "mean_absolute_difference_as_percent_of_the_mean_size": 10.2, "mean_absolute_difference_in_changes_between_members_as_percent_of_their_mean_size": 11.8}, "PBEsol against r²SCAN": {"on_each_member's_sign": {"agree": 6, "disagree": 0}, "on_each_pair's_order": {"agree": 11, "disagree": 2, "too_close_to_tell": 2}, "mean_difference": -1.78, "mean_absolute_difference_as_percent_of_the_mean_size": 37.2, "mean_absolute_difference_in_changes_between_members_as_percent_of_their_mean_size": 44.2}, "DD-r²SCAN against r²SCAN": {"on_each_member's_sign": {"agree": 2, "disagree": 0}, "on_each_pair's_order": {"agree": 1, "disagree": 0}, "mean_difference": -0.3, "mean_absolute_difference_as_percent_of_the_mean_size": 2.8, "mean_absolute_difference_in_changes_between_members_as_percent_of_their_mean_size": 8.3}}}]}